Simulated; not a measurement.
{"material": "amorphous P₁₁Te₈₉", "family": "selector and phase-change alloys", "design": {"base": "Te", "second": "P", "second_percent": 11, "third": null, "third_percent": 0, "fourth": null, "fourth_percent": 0}, "nominal_atomic_percent": {"P": 11.0, "Te": 89.0}, "method": "One cell of this glass, which learned potentials quenched from the melt and DFT then relaxed. One cell's values scatter about the glass's. The melts were cooled under a load, which was chosen to bring six trial glasses near their measured densities. So fast a quench leaves more disorder than a real glass has, and the composition may really crystallise or unmix. VASP then calculated the cells in r²SCAN+rVV10 at one k-point, without spin. A cell counts as relaxed if no force is over 0.15 eV/Å. A learned potential proposes how the ions follow a strain or a field, and directions in which it slides are pinned. That can leave one cell's modulus a fifth too high. The moduli are Voigt's averages, an upper bound. Neighbours are counted within 0.4 Å of the sum of their covalent radii but not across four-membered rings, and their means are over the atoms. The mean bond length averages each kind of bond's median. The formation energy is from the elements' crystals and molecules, whose runs had their own cutoff and k-meshes, with no correction. The electrons' responses are plain r²SCAN's. The spectrum is of independent electrons on a finer mesh, with the empty bands raised by HSE06's shift. Tauc's line is fitted where α is 100,000 to 400,000 per cm. The index is at 1550 nm, from that spectrum alone. The index leaves out the defects' absorption, below the Tauc gap or under 0.25 eV in r²SCAN. A nearly gapless cell's index can be a fifth from the others'.", "check_against_measurements": {"summary": "Against measurements on chalcogenide films and glasses, this method's mean error, and its root-mean-square error in a change, were: density 3% low and 4% (32 cases, and 1 with no value); Young's modulus 14% low and 20% (32 cases); index 7% high and 11% (18 cases); dielectric constant κ 4% high and 24% (8 cases, and 2 with no value); Tauc gap 22% low and 29% (27 cases). Over amorphous materials of all sorts, they were 1% high and 2% for 50 bond lengths, and 1% high and 13% for 53 coordination numbers. Between like materials the Tauc gap did no better than predicting no change. There were too few cases to judge dielectric constant κ. No formation energy or thermal conductivity was compared.", "properties": {"density": {"bar": "met", "least_change_taken_as_resolved": "10%"}, "Young's modulus": {"bar": "missed, with an error in a change of 20%, against a bar of 13% and 44% for predicting no change", "least_change_taken_as_resolved": "22%"}, "refractive index": {"bar": "missed, with an error in a change of 11%, against a bar of 3.5% and 22% for predicting no change", "least_change_taken_as_resolved": "13%"}, "mean bond length": {"bar": "missed, with an error in a change of 2.7% among films, against a bar of 2% and 22% for predicting no change", "least_change_taken_as_resolved": "4%"}, "mean coordination number": {"bar": "missed, with an error in a change of 13% (15% among films), against a bar of 10% and 69% for predicting no change", "least_change_taken_as_resolved": "17%"}}, "failed": {"Tauc gap, between like materials": "an error in a change of 29%, against a bar of 9% and 24% for predicting no change"}}, "atoms_in_the_cell": {"P": 10, "Te": 87}, "density_g_per_cm3": 5.468, "youngs_modulus_gpa": 16.443, "mean_coordination": 2.33, "mean_bond_length_angstrom": 2.771, "formation_energy_ev_per_atom": 0.144, "refractive_index": 4.776, "tauc_gap_ev": 0.5, "bulk_modulus_gpa": 15.266, "shear_modulus_gpa": 6.226, "hse06_gap_between_levels_at_gamma_ev": 0.65, "failures": ["It gave no response to a field. The electrons didn't reach self-consistency."], "structure_from_the_learned_potential": {"cubic_cell_side_angstrom": 14.868, "positions_angstrom": {"P": [[12.326, 4.249, 3.436], [11.4, 11.756, 5.824], [13.365, 10.97, 8.274], [14.237, 10.146, 5.052], [11.169, 9.702, 4.982], [10.187, 3.774, 3.146], [11.15, 8.799, 7.036], [11.108, 10.872, 7.904], [13.339, 8.821, 7.573], [13.634, 11.913, 6.253]], "Te": [[7.002, 2.879, 4.697], [12.402, 11.132, 11.902], [2.131, 13.547, 3.499], [9.306, 2.946, 9.209], [6.506, 5.323, 1.531], [6.349, 1.188, 6.818], [14.235, 1.219, 1.633], [0.664, 9.819, 11.285], [9.275, 14.56, 3.639], [0.67, 12.42, 12.732], [9.333, 1.676, 13.377], [3.561, 3.474, 10.698], [14.505, 11.403, 2.843], [3.444, 9.497, 11.743], [0.11, 7.341, 14.293], [11.947, 12.321, 14.496], [3.088, 2.826, 0.695], [5.184, 2.8, 13.381], [8.824, 6.723, 10.533], [14.739, 14.042, 10.107], [14.823, 6.915, 3.917], [8.59, 9.863, 4.984], [1.192, 2.765, 3.126], [1.621, 5.19, 7.621], [6.684, 9.279, 12.141], [6.392, 12.34, 10.87], [4.906, 9.877, 2.803], [3.767, 4.257, 4.442], [6.253, 13.694, 2.798], [11.976, 0.232, 4.624], [6.519, 3.39, 9.374], [8.446, 7.059, 4.41], [3.699, 5.608, 1.385], [3.121, 9.335, 14.534], [4.39, 6.954, 5.302], [0.428, 1.356, 12.101], [9.838, 10.21, 11.548], [3.275, 3.036, 6.882], [6.917, 6.341, 6.59], [9.684, 3.055, 5.494], [3.404, 6.258, 11.276], [3.13, 0.003, 9.526], [12.288, 4.037, 14.605], [6.89, 4.898, 11.899], [12.907, 5.198, 7.675], [13.045, 9.025, 0.382], [14.214, 0.644, 7.702], [1.874, 10.038, 5.626], [9.141, 11.763, 9.245], [1.256, 14.215, 0.941], [6.702, 2.461, 0.875], [13.539, 5.51, 12.411], [2.274, 8.87, 2.865], [1.587, 11.511, 8.139], [3.337, 13.081, 12.54], [7.81, 10.949, 0.516], [4.169, 0.58, 3.45], [13.217, 3.223, 5.622], [12.012, 6.675, 4.001], [10.633, 7.901, 14.186], [7.038, 7.036, 14.092], [11.998, 12.675, 2.943], [5.882, 0.116, 9.912], [4.889, 10.889, 9.016], [5.232, 10.081, 5.562], [9.646, 9.276, 1.575], [6.667, 8.5, 9.435], [0.812, 3.245, 9.927], [0.402, 5.377, 1.588], [5.949, 13.296, 6.08], [1.141, 3.857, 13.792], [12.587, 3.573, 9.994], [3.859, 6.798, 8.441], [12.66, 7.772, 9.751], [9.722, 4.543, 13.654], [6.327, 14.416, 0.069], [11.578, 14.68, 7.503], [8.979, 0.386, 10.825], [12.296, 1.559, 12.699], [10.508, 1.68, 1.735], [9.49, 5.635, 8.094], [11.688, 14.326, 10.695], [8.727, 12.867, 6.012], [9.372, 13.253, 14.449], [4.113, 11.931, 0.114], [0.507, 6.958, 10.34], [2.614, 13.843, 6.967]]}}, "structure_relaxed_by_dft": {"cubic_cell_side_angstrom": 15.133, "positions_angstrom": {"P": [[12.561, 4.374, 3.615], [11.493, 11.925, 6.269], [13.505, 10.936, 8.635], [14.426, 10.375, 5.413], [11.174, 9.894, 5.357], [10.43, 4.002, 3.09], [11.174, 8.903, 7.365], [11.278, 10.923, 8.28], [13.379, 8.813, 7.881], [13.811, 12.057, 6.712]], "Te": [[6.924, 3.242, 4.459], [12.818, 11.466, 12.784], [2.028, 13.863, 3.598], [9.625, 2.859, 9.039], [6.913, 5.188, 1.263], [6.351, 1.575, 6.581], [14.338, 1.244, 1.793], [0.716, 9.942, 11.377], [9.253, 14.843, 4.043], [0.692, 12.683, 12.836], [9.872, 1.478, 13.322], [3.731, 3.703, 10.762], [14.523, 11.699, 3.264], [3.375, 9.655, 11.944], [15.083, 7.573, 14.425], [12.1, 12.826, 0.017], [3.428, 2.784, 0.227], [5.445, 2.516, 13.407], [8.87, 6.726, 10.258], [0.026, 14.252, 10.274], [0.065, 7.066, 3.851], [8.669, 10.032, 5.194], [1.201, 2.853, 2.971], [1.684, 5.346, 7.544], [7.176, 9.5, 12.15], [6.653, 12.692, 11.322], [5.198, 9.96, 3.637], [3.822, 4.206, 4.347], [6.232, 13.831, 3.095], [11.971, 0.207, 4.887], [6.847, 3.315, 9.097], [8.626, 7.318, 4.288], [4.185, 5.455, 1.18], [3.256, 9.216, 14.822], [4.534, 7.073, 4.603], [0.776, 1.591, 12.25], [9.967, 10.312, 12.036], [3.53, 3.221, 6.902], [6.77, 6.664, 6.263], [9.626, 3.338, 5.384], [3.499, 6.499, 11.161], [3.574, 0.222, 9.708], [12.4, 4.056, 14.801], [7.21, 4.874, 11.538], [12.827, 5.307, 7.931], [13.068, 9.341, 14.906], [14.421, 0.673, 7.806], [1.838, 10.402, 5.881], [9.468, 11.922, 9.768], [0.974, 14.366, 1.071], [7.022, 1.951, 0.505], [13.835, 5.588, 12.778], [2.705, 9.464, 2.659], [1.573, 11.898, 8.196], [3.429, 13.295, 12.875], [7.967, 11.223, 0.816], [4.142, 0.507, 3.496], [13.2, 3.327, 5.878], [12.384, 6.825, 4.066], [9.992, 7.728, 14.492], [7.254, 7.224, 14.347], [11.975, 12.822, 3.384], [6.377, 0.121, 10.121], [4.965, 11.258, 9.527], [5.129, 10.769, 6.518], [9.862, 9.501, 1.606], [6.767, 8.844, 9.474], [1.058, 3.325, 9.896], [0.51, 5.36, 1.711], [5.954, 13.451, 6.339], [1.238, 3.955, 13.871], [12.868, 3.62, 10.093], [3.761, 7.057, 8.426], [12.797, 7.931, 10.156], [9.913, 4.343, 13.488], [6.285, 14.338, 0.264], [11.831, 14.871, 7.728], [9.366, 0.443, 10.827], [12.853, 1.544, 12.874], [10.552, 1.729, 2.018], [9.495, 5.431, 7.657], [12.508, 14.302, 11.069], [8.81, 13.001, 6.386], [9.441, 13.501, 14.97], [3.664, 12.006, 0.167], [0.343, 7.09, 10.495], [2.564, 14.403, 7.327]]}}, "run_times": ["melt and quench on a learned NEP in LAMMPS, and an anneal on PET-MAD-S 1.6, 6 runs (97 to 104 atoms): 1,280 to 1,867 s each on 4 vCPUs (AMD EPYC).", "r²SCAN+rVV10 relaxation in VASP, 6 runs (97 to 104 atoms): 1,602 to 4,271 s each on 16 vCPUs (AMD EPYC).", "a step, with no result, 4 runs: 134 to 9,501 s each on 16 vCPUs (AMD EPYC).", "r²SCAN+rVV10 elastic constants in VASP, 4 runs (97 to 104 atoms): 1,611 to 3,363 s each on 16 vCPUs (AMD EPYC).", "HSE06 levels in VASP, 4 runs (97 to 104 atoms): 189 to 295 s each on 16 vCPUs (AMD EPYC, Intel Xeon).", "r²SCAN optical spectrum in VASP, 4 runs (97 to 104 atoms): 510 to 934 s each on 16 vCPUs (AMD EPYC, Intel Xeon).", "r²SCAN+rVV10 elastic constants in VASP, with no result, 2 runs: 206 to 314 s each on 16 vCPUs (AMD EPYC, Intel Xeon)."]}